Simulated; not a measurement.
{"formula": "Zr5Si3", "space_group": "P6_3/mcm", "property": "the elastic constants, and the bulk, shear and Young's moduli, in a hybrid", "method": {"name": "small strains in a hybrid, starting from the crystal as relaxed in r²SCANh", "program": "dft", "run_in": "r²SCANh", "as_run": ["The DFT code strained the relaxed crystal in r²SCANh. Its stresses are corrected for a coarse k-mesh by runs of r²SCAN. r²SCAN has next to no gap there, so that correction is rough. With unscreened exchange a metal's shear constants may be further off."], "in_general": "The crystal is strained slightly along each independent direction, in the hybrid that relaxed it and its own magnetic order. Each cell's atoms are relaxed on a coarse k-mesh, and r²SCAN's change of stress on a fine one corrects for that, except in a magnetic or correlated insulator, or where a strain nearly closes r²SCAN's gap. The moduli are Hill's means at 0 K. The DFT code relaxes the crystal and each strained cell's atoms, and gives the stresses. Our own scripts combine them and fit the constants."}, "caution": "Some of these results are doubtful; see the notes after them.", "structure": {"cell": {"a": 7.987, "c": 5.559}, "sites": [["Zr", "4d", "1/3", "2/3", 0], ["Zr", "6g", 0.2546, 0, 0.25], ["Si", "6g", 0.6112, 0, 0.25]], "relaxed_in": "r²SCANh", "starting_structure": "a measured one from the Crystallography Open Database"}, "values": {"bulk_modulus_in_GPa": 137, "shear_modulus_in_GPa": 92, "Young's_modulus_in_GPa": 226}, "notes_on_the_results": {"notes": ["The DFT code strained the relaxed crystal in r²SCANh. Its stresses are corrected for a coarse k-mesh by runs of r²SCAN. r²SCAN has next to no gap there, so that correction is rough. With unscreened exchange a metal's shear constants may be further off.", "Elastic constants in GPa (atoms relaxed under strains of about 2%, x along a and y in the plane of a and b): C₁₁ = 276, C₁₂ = 95.7, C₁₃ = 59.6, C₃₃ = 255, C₄₄ = 87.2.", "A polycrystal, by Hill's mean: bulk modulus 137 GPa, shear modulus 92.2 GPa, Young's modulus 226 GPa, Poisson's ratio 0.23.", "With 80 k-points on the coarse mesh in place of 36, the bulk and shear moduli are 137 and 93.8 GPa, and single strains' stiffnesses move by up to 4%.", "Held at the hybrid's lattice and not its own, and with its atoms relaxed, r²SCAN gives a bulk modulus of 136 GPa and a shear modulus of 89.6 GPa."], "on_the_method": {"caveats": ["With 80 k-points on the coarse mesh in place of 36, the bulk and shear moduli are 137 and 93.8 GPa, and single strains' stiffnesses move by up to 4%."]}}, "run_times": {"this_calculation": ["r²SCAN relaxation in a fixed cell for the elastic constants, 5 runs (16 atoms, 704 k-points): from 26 s to 3.4 min (both of those: 5 steps) on 16 vCPUs, summing to 8.3 min.", "r²SCANh relaxation in a fixed cell for the elastic constants, 4 runs (16 atoms, 36 k-points): from 2.5 min (5 steps) to 7.0 min (4 steps) on 16 vCPUs, summing to 22 min.", "r²SCAN single point for the elastic constants, 8 runs (16 atoms): from 7 s (36 k-points) to 27 s (80 k-points) on 4 vCPUs, summing to 1.8 min.", "r²SCAN single point for the elastic constants, 4 runs (16 atoms, 704 k-points): 5 to 29 s each on 16 vCPUs, summing to 60 s.", "r²SCANh single point for the elastic constants, 3 runs (16 atoms, 80 k-points): 47 s to 4.4 min each on 16 vCPUs, summing to 7.4 min.", "r²SCANh single point for the elastic constants (16 atoms, 80 k-points): 95 s on 32 vCPUs (Intel Xeon).", "Together these used 11 vCPU-hours."]}}